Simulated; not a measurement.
{"formula": "Hf4AlGeC2", "space_group": "P-6m2", "property": "relaxed structure and formation energy", "method": {"name": "r²SCAN", "program": "dft", "known_error": "On alloys and other crystals with few anions or none in our tests, it missed measured formation enthalpies by 0.05 eV per atom and volumes by 1.5% on average. Its competing phases and elements may have used any of our builds. Put on one zero, their energies agreed within 0.13 meV per atom in nine of ten, but about one magnetic run in fifty ended in another state."}, "notes": ["A learned potential took the relaxation's first steps, and DFT finished it. No distortion of lower symmetry was looked for, except any that an order of spins or orbitals brings, so the crystal may be unstable against one.", "The values with spin–orbit coupling rest on a further run, with no atom moved. All the others leave it out.", "The hull is built from a list of measured and predicted phases of these elements, in the same method. Most of those were relaxed by a learned potential and then loosely by DFT, which in a few left the potential's cell as it was.", "In our tests the cohesive energies of 22 transition metals missed by 0.4 eV per atom on average, and a compound carries its elements' errors in proportion.", "The states at the Fermi level are averaged over about 0.1 eV.", "A label such as Hf1 counts that element's sites, in the structure's order.", "Our list of phases has no other structure of this formula, so none was compared."], "structure": {"cell": {"a": 3.279, "c": 13.901}, "sites": [["Hf", "2g", 0, 0, 0.3459], ["Hf", "2h", "1/3", "2/3", 0.1664], ["Al", "1a", 0, 0, 0], ["Ge", "1d", "1/3", "2/3", 0.5], ["C", "2i", "2/3", "1/3", 0.2569]], "relaxed_in": "r²SCAN", "before_relaxation": {"source": "a calculated one from the Open Quantum Materials Database", "space_group": "P-6m2", "cell": {"a": 3.285, "c": 13.987}, "sites": [["Hf", "2g", 0, 0, 0.3447], ["Hf", "2h", "1/3", "2/3", 0.166], ["Al", "1a", 0, 0, 0], ["Ge", "1d", "1/3", "2/3", 0.5], ["C", "2i", "2/3", "1/3", 0.2556]]}}, "values": {"formation_energy_eV_per_atom": -0.83, "energy_above_hull_meV_per_atom": 55, "cohesive_energy_eV_per_atom": 6.85, "band_gap_eV": 0.0, "states_at_fermi_level_per_eV_per_atom": 0.35, "unenhanced_sommerfeld_coefficient_mJ_per_K2_per_mol_of_atoms": 0.82, "density_g_per_cm3": 10.75, "volume_Å3_per_atom": 16.18, "magnetic_order": "none", "formation_energy_with_spin_orbit_eV_per_atom": -0.831, "band_gap_with_spin_orbit_eV": 0.0, "states_at_fermi_level_with_spin_orbit_per_eV_per_atom": 0.35, "dimensions_of_bonding": 3, "is_polar": false, "nearest_neighbours_Å": {"Hf–C": 2.26, "Hf–Ge": 2.86, "Hf–Al": 2.99}, "neighbours": {"Hf1": "3 C at 2.26 Å, 3 Ge at 2.86 Å and 9 Hf (3 at 3.13 and 6 at 3.28 Å)", "Hf2": "3 C at 2.27 Å, 3 Al at 2.99 Å and 9 Hf (3 at 3.13 and 6 at 3.28 Å)", "Al": "6 Hf at 2.99 Å and 6 Al at 3.28 Å [anticuboctahedron]", "Ge": "6 Hf at 2.86 Å", "C": "6 Hf (3 at 2.26 and 3 at 2.27 Å) [CHf₆ octahedron]"}, "shortest_distances_of_other_pairs_Å": {"Ge–Ge": 3.28}, "lowest_mixture_of_other_formulas": [{"formula": "Hf6GeC4", "space_group": "Cmcm", "share_of_atoms": 0.344, "formation_energy_eV_per_atom": -1.002, "structure_is_by_analogy": true}, {"formula": "Hf5Ge3C", "space_group": "P6_3/mcm", "share_of_atoms": 0.281, "formation_energy_eV_per_atom": -0.856, "structure_is_by_analogy": true}, {"formula": "HfAl2", "space_group": "P6_3/mmc", "share_of_atoms": 0.188, "formation_energy_eV_per_atom": -0.512, "structure_is_from": "the Materials Project"}, {"formula": "HfC", "space_group": "Fm-3m", "share_of_atoms": 0.188, "formation_energy_eV_per_atom": -1.086, "structure_is_from": "the Materials Project"}], "energy_above_that_mixture_meV_per_atom": 55}, "notes_on_the_results": {"notes": ["Through its 3 C, each Hf shares edges with 3 Hf, and corners with 9 Hf (Hf–C–Hf 92 to 180°). That count leaves out Al and Ge.", "The formation energy is relative to hcp Hf, fcc Al, diamond Ge and graphite.", "No lower state came from starting with parallel spins."]}, "run_times": {"relaxation_and_ground_state": ["The learned potential PET-MAD, first guess at the structure, which DFT may not use (8 atoms): 16 s on 4 vCPUs (Intel Xeon).", "r²SCAN single point, 5 runs (8 atoms): from 9 s (363 k-points, light settings) to 23 s (900 k-points) on 4 vCPUs (AMD EPYC), summing to 85 s.", "r²SCAN relaxation (8 atoms, 363 k-points, 5 steps): 21 s on 4 vCPUs (AMD EPYC).", "r²SCAN relaxation (8 atoms, 900 k-points, 4 steps): 14 s on 16 vCPUs (AMD EPYC).", "r²SCAN single point with band energies (8 atoms, 432 k-points, bands at 150 k-points): 29 s on 4 vCPUs (AMD EPYC).", "r²SCAN single point with density of states (8 atoms, 243 k-points, 1,944-point k-mesh for the density of states): 40 s on 4 vCPUs (AMD EPYC).", "r²SCAN+SOC single point with density of states (8 atoms, 243 k-points, 1,944-point k-mesh for the density of states): 28 s on 16 vCPUs (AMD EPYC).", "Together these used 24 vCPU-minutes."]}}